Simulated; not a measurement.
{"formula": "Hf7TiO16", "space_group": "P1", "property": "vacancy", "of": {"defect": "Ti vacancy", "charge": 0}, "method": {"name": "r²SCAN supercell, relaxed in a fixed cell", "program": "dft", "known_error": "In 25 pure metals the vacancy's energy was 0.3 eV from the measured one on average and up to 1.1 eV off, and five vacancies other than O's in compounds with a gap were 0.2 to 1.1 eV too low; no alloy or metallic compound was checked, and of magnetic compounds only two oxides, whose O vacancies were 0.3 and 0.9 eV too high."}, "notes": ["Those differ slightly, which adds to the error of any difference between the runs, and can by itself fail a check.", "It is in a supercell of 96 atoms that repeats every 10.1 Å.", "In the compound the chemical potential of Ti is at most its element's, and wherever it is lower, the vacancy costs less by as much.", "Only the neutral defect was calculated, though in a crystal with a gap a charged one may cost less.", "The values leave out spin–orbit coupling.", "The remaining notes are on the crystal's structure and ground state.", "In a wide-gap oxide of Ti, V, Nb, Ta, Mo or W, the gap in r²SCAN is typically 0 to 15% below the measured edge of absorption, by our tests."], "caution": "Some of these results are doubtful; see the notes after them.", "values": {"formation_energy_with_its_atom_put_in_its_element_eV": 14.06, "the_same_with_no_atom_moved_eV": 17.02, "element_as": "ω-Ti (space group P6/mmm, lower in r²SCAN than its usual form)", "change_of_net_moment_muB": 2.0}, "structure": {"cell": {"a": 7.06, "b": 7.124, "c": 7.235, "alpha": 118.87, "beta": 119.17, "gamma": 90.49}, "sites": [["Hf", "1a", 0, 0, 0], ["Hf", "1a", 0.0075, 0.5163, 0.0634], ["Hf", "1a", 0.0269, 0.5351, 0.5632], ["Hf", "1a", 0.4781, 0.4805, 0.4979], ["Hf", "1a", 0.4913, 0.5043, 0.9958], ["Hf", "1a", 0.5164, 0.0303, 0.5565], ["Hf", "1a", 0.9709, 0.9864, 0.4948], ["Ti", "1a", 0.5167, 0.0335, 0.071], ["O", "1a", 0.0901, 0.3517, 0.2545], ["O", "1a", 0.1578, 0.5201, 0.8902], ["O", "1a", 0.1704, 0.915, 0.8098], ["O", "1a", 0.2937, 0.1664, 0.6597], ["O", "1a", 0.3516, 0.706, 0.3921], ["O", "1a", 0.3646, 0.1249, 0.3001], ["O", "1a", 0.3793, 0.6273, 0.7487], ["O", "1a", 0.4819, 0.3355, 0.1593], ["O", "1a", 0.5891, 0.8594, 0.2433], ["O", "1a", 0.6491, 0.0246, 0.9026], ["O", "1a", 0.6568, 0.4096, 0.7998], ["O", "1a", 0.8001, 0.6686, 0.6678], ["O", "1a", 0.8363, 0.2129, 0.3938], ["O", "1a", 0.8638, 0.6293, 0.3029], ["O", "1a", 0.8755, 0.1294, 0.7555], ["O", "1a", 0.9851, 0.8443, 0.1669]], "relaxed_in": "r²SCAN", "starting_structure": "an ordered model of a disordered alloy, made by putting other elements into a structure from the Materials Project or the Crystallography Open Database and relaxing it with the learned potential PET-OMat"}, "ground_state": {"method": "r²SCAN", "program": "dft", "energy_above_hull_meV_per_atom": 38, "magnetic_order": "none"}, "notes_on_the_results": {"notes": ["Relaxing moves the nearest atoms: 5 O by between 0.38 Å inwards and 0.65 Å outwards. The distances that shorten by 0.4 Å or more, to under 3.6 Å, are 1 O–O from 2.64 to 1.34 Å, 1 Hf–O from 3.47 to 2.57 Å, 1 Hf–O from 3.72 to 2.95 Å, 1 Hf–O from 3.90 to 3.23 Å, 1 O–O from 2.81 to 2.21 Å, 1 O–O from 2.99 to 2.54 Å and 5 more, which may include new bonds.", "The crystal's gap in r²SCAN is 3.46 eV, and the vacancy leaves 2.0 empty states in it, about 1.3 eV above the valence band. Further empty levels lie down to about 0.1 eV under the conduction band, and its filled levels lie up to about 0.2 eV above the valence band.", "Many real oxides, nitrides and halides trap a hole on one or two anions beside a cation's vacancy, and a functional without exact exchange tends to spread it. So such a vacancy's empty levels may lie much deeper in the gap, and nothing here shows that it is a shallow acceptor.", "A learned potential (PET-OMat) gave DFT its first guess. It also pushed the atoms around this vacancy to look for other minima, and the lowest that it reached in that way led DFT to the form that counts. Such a search can miss a still lower one. Six further starting structures for DFT had a new bond or two between the vacancy's anions. Those gave no clearly lower form. Also relaxed: the same site from a starting structure with bonded anions, 1.22 eV higher (its largest move is O's 1.54 Å and its shortest new contact is O–O at 1.43 Å); the same site from a starting structure with bonded anions, 1.27 eV higher (its largest move is O's 1.57 Å and its shortest new contact is O–O at 1.40 Å); the same site from the undistorted crystal, 1.35 eV higher (its largest move is O's 0.88 Å and its shortest new contact is O–O at 1.50 Å); the same site from a starting structure with bonded anions, 1.83 eV higher; the same site from a starting structure with bonded anions, 2.56 eV higher; the same site from a starting structure with bonded anions, 2.79 eV higher."]}, "run_times": {"this_property": ["The learned potential PET-OMat, relaxations of a supercell with a vacancy (95 atoms, 1 defect position): 87 s on 16 vCPUs (Intel Xeon).", "r²SCAN relaxation in a fixed cell, 13 runs (8 k-points): from 84 s (96 atoms, 6 steps) to 5.8 min (95 atoms, spin-polarised, 10 steps) on 16 vCPUs (AMD EPYC), summing to 46 min.", "r²SCAN single point, 22 runs: from 31 s (24 atoms, 108 k-points) to 6.0 min (95 atoms, 3×3×3 k-mesh, spin-polarised) on 16 vCPUs, summing to 46 min.", "r²SCAN single point (24 atoms, 32 k-points): 31 s on 4 vCPUs (AMD EPYC).", "r²SCAN single point (95 atoms, 8 k-points, spin-polarised): 5.7 min on 16 vCPUs (AMD EPYC).", "Together these used 27 vCPU-hours.", "Its runs, timed or not, include those on the perfect crystal, but not any shared ones behind its element's energy."]}}